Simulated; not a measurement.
{"formula": "ThTaN3", "space_group": "Pm-3m", "property": "spin–orbit splittings at the band edges", "method": {"name": "r²SCAN with spin–orbit coupling", "program": "dft", "known_error": "In our tests on 11 semiconductors with no atom heavier than tellurium, r²SCAN's split-off energies were typically 5% under the measured ones (in Carrier and Wei, arXiv:cond-mat/0403409), while its gaps are usually too narrow, and its spin splittings have had only one test against measurement (Sakano et al., arXiv:1205.3005)."}, "notes": ["The bands, and so the gap, were made self-consistent with spin–orbit coupling, with no atom moved.", "The crystal has an inversion, which with time reversal keeps every level twofold, so no band's spins are split.", "The remaining notes are on the crystal's structure and ground state.", "A real form can lie above another if it is made at high pressure or temperature. DFT can also misrank two forms, as r²SCAN puts rutile above anatase, and hcp Co above bcc.", "The ground state's two gaps alone don't show whether spin–orbit coupling has inverted the bands.", "With spin–orbit coupling a gap in r²SCAN is usually too narrow, unless the bands are inverted, so it needn't be nearer the real one than the gap without."], "caution": "Some of these results are doubtful; see the notes after them.", "structure": {"cell": {"a": 4.044}, "sites": [["Th", "1a", 0, 0, 0], ["Ta", "1b", 0.5, 0.5, 0.5], ["N", "3c", 0, 0.5, 0.5]], "relaxed_in": "r²SCAN", "starting_structure": "a calculated one from the Materials Project"}, "values": {"r²SCAN_gap_without_the_coupling_eV": 0.4, "r²SCAN_gap_with_the_coupling_eV": 0.13, "valence_top_at": "Γ", "conduction_bottom_at": "Γ", "valence_split_off_energy_eV": 0.45, "valence_spin_splitting_meV": 0, "valence_spin_splitting_coefficient_α_eV_Å": 0, "conduction_split_off_energy_eV": 0.38, "conduction_spin_splitting_meV": 0, "conduction_spin_splitting_coefficient_α_eV_Å": 0}, "ground_state": {"method": "r²SCAN", "program": "dft", "energy_above_hull_meV_per_atom": 227, "magnetic_order": "none"}, "notes_on_the_results": {"notes": ["In so narrow a gap the coupling may have inverted the bands, which this calculation doesn't check.", "Without the coupling, the valence edge at Γ is a threefold level. With it, the edge there is fourfold, counting spins, and a twofold level lies 445 meV lower, which is the split-off energy.", "Without the coupling, the conduction edge at Γ is a threefold level. With it, the edge there is fourfold, counting spins, and a twofold level lies 376 meV higher, which is the split-off energy.", "The remaining notes are on the crystal's structure and ground state.", "The crystal lies 227 meV per atom above another structure of this formula, one from the Materials Project in space group Pnma.", "In r²SCAN, a gap as narrow as this crystal's is often half the real one, or less."]}, "run_times": {"this_property": ["r²SCAN+SOC single point with band energies (5 atoms, 256 k-points, with a search for the band edges over many further k-points): 9 s on 4 vCPUs (AMD EPYC)."]}}